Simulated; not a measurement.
{"formula": "CuNiSeS", "space_group": "R3m", "property": "altermagnetism and spin splitting", "method": {"name": "r²SCAN", "program": "dft", "known_error": "Its classing of a given order agreed with a second analysis for all 137 antiferromagnets in our tests, so it is as sure as the calculated order and structure."}, "notes": ["The remaining notes are on the crystal's structure and ground state.", "Without a U, r²SCAN can turn an insulating sulfide or selenide with moments into a metal, as r²SCAN did GaV₄S₈ in our tests, though most such metals had no gap in HSE06 either.", "r²SCAN can give a metal moments that are too large, or that the real one lacks, and can choose the wrong order."], "caution": "The crystal's structure or ground state is in some doubt; see the notes after the results.", "structure": {"cell": {"a": 3.722, "c": 18.178}, "sites": [["Cu", "3a", 0, 0, 0], ["Ni", "3a", 0, 0, 0.4863], ["Se", "3a", 0, 0, 0.8674], ["S", "3a", 0, 0, 0.3672]], "relaxed_in": "r²SCAN", "starting_structure": "a calculated one from the Alexandria database"}, "values": {"is_altermagnet": false, "largest_spin_moment_within_a_sphere_μB": 0.88}, "ground_state": {"method": "r²SCAN", "program": "dft", "energy_above_hull_meV_per_atom": 65, "magnetic_order": "antiferromagnetic"}, "notes_on_the_results": {"notes": ["In the calculated order, spins are opposed in 2/3 of the Ni–Ni pairs at 3.72 Å. The real crystal's pattern can be another.", "It isn't an altermagnet, since a translation takes one spin's atoms to the other's, which makes the two spins' bands the same at every k-point. None of the orders that were searched is one.", "The remaining notes are on the crystal's structure and ground state.", "In its magnetic order, a distortion strains the crystal by up to 0.4% and shifts atoms by up to 0.02 Å, which is averaged out in the structure that is given."]}}